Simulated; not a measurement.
{"formula": "NdPdBi", "space_group": "F-43m", "property": "orbital make-up of the electronic states", "method": {"name": "r²SCAN+rVV10, with Löwdin's projections of the states", "program": "our DFT code", "known_error": "In our tests on 61 crystals, our DFT code and VASP agreed within 0.05 eV on a centre and 1 point on a share nine times in ten, but another choice of orbitals often changes a share by 10 to 60% of itself, and typically moves a centre by 0.1 eV, or by 0.3 for an early metal's d and 0.7 for a metal's p."}, "notes": ["Our DFT code projects the states on free atoms' orbitals, made orthogonal by Löwdin's method, and our own script averages over energy, so counts and shares are approximate.", "A shell's centre is the mean energy of the middle 80% of its filled states, over all its element's atoms, and its marks are the means around their 10% and 90% points. Its count includes its share of the bonds, so a formally empty shell has one too.", "Energies are from the valence-band top, and states are counted down to −12 eV, or −17 for Nd 5d, Bi 6s and Bi 6p. A shell may have gaps between its marks, so its centre is a mean and needn't be a level. Weight in a distant band can pull a mark far out, and the centre too.", "The shares of the highest filled and the lowest empty state are means over any states that are degenerate with them. Those within 0.3 eV can differ, since a flatter band nearby can outweigh that state.", "The rest of the states lies in shells that aren't named, such as most elements' outer s, or in no orbital, as between the atoms. Most metals' empty p shells aren't projected on, so their neighbours' counts and shares take in part of that weight.", "The d shell of Nd is wide enough to take in part of the neighbours' states, so its weight in the filled states can be too high.", "These states are calculated without spin–orbit coupling, which would split Bi 6p, and could mix or swap the make-up of the band edges.", "The remaining notes are on the crystal's structure and ground state.", "Nd is calculated as trivalent, with its 4f electrons held in the core, so their moment and levels are left out. Its PAW file is pslibrary's, regenerated with an added f projector that was set by agreement with VASP.", "The ground state leaves out spin–orbit coupling, which may narrow or close its gap.", "Without spin–orbit coupling, the gap in r²SCAN+rVV10 of a compound of Pb, Bi or Po can be far wider than the real one, as it is in PbTe and Bi₂Te₃."], "caution": "The crystal's structure or ground state is in some doubt; see the notes after the results.", "values": {"filled_shells": {"Nd 5d": {"electrons_per_atom": 2.2, "centre_eV": -2.58, "lower_mark_eV": null, "upper_mark_eV": -1.0}, "Pd 4d": {"electrons_per_atom": 9.3, "centre_eV": -3.48, "lower_mark_eV": -4.3, "upper_mark_eV": -2.2}, "Bi 6s": {"electrons_per_atom": 1.6, "centre_eV": -11.26, "lower_mark_eV": -11.5, "upper_mark_eV": -8.6}, "Bi 6p": {"electrons_per_atom": 3.6, "centre_eV": -2.77, "lower_mark_eV": -4.6, "upper_mark_eV": -1.2}}, "shares_within_0.3_eV_of_the_valence_band_top_percent": {"Nd 5d": 61, "Bi 6p": 29, "Pd 4d": 4, "the rest": 5}, "shares_within_0.3_eV_of_the_conduction_band_bottom_percent": {"Nd 5d": 58, "Pd 4d": 18, "Bi 6p": 17, "the rest": 6}, "shares_of_the_highest_filled_state_percent": {"Nd 5d": 71, "Bi 6p": 22, "Pd 4d": 1, "the rest": 6}, "shares_of_the_lowest_empty_state_percent": {"Nd 5d": 58, "Pd 4d": 21, "Bi 6p": 17, "the rest": 4}}, "structure": {"cell": {"a": 6.785}, "sites": [["Nd", "4a", 0, 0, 0], ["Pd", "4c", 0.25, 0.25, 0.25], ["Bi", "4b", 0.5, 0.5, 0.5]], "relaxed_in": "r²SCAN+rVV10", "starting_structure": "a calculated one from the Materials Project"}, "ground_state": {"method": "r²SCAN+rVV10", "program": "our DFT code", "energy_above_hull_meV_per_atom": 0, "magnetic_order_without_4f_moments": "none"}, "notes_on_the_results": {"notes": ["Part of Nd 5d lies far down, among the s bands, which pull its lower mark down to −6.6 eV, so that isn't given as a value.", "The remaining notes are on the crystal's structure and ground state.", "Learned potentials relaxed some other structures of this formula and put them higher, and DFT didn't calculate them, so one may still be lower.", "A further run in VASP shows that spin–orbit coupling may open, close or invert a gap in the ground state."]}, "run_times": {"this_property": ["Our DFT code, r²SCAN+rVV10 single point with density of states (3 atoms, 8×8×8 k-mesh, 14×14×14 k-mesh for the density of states): 14 s on 4 vCPUs (AMD EPYC)."]}}